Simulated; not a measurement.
{"formula": "Au4GeBi5", "space_group": "C2/m", "property": "Mössbauer parameters", "of": {"nucleus": "197Au"}, "method": {"name": "r²SCAN+rVV10", "program": "dft", "known_error": "Those of linear gold(I) were 11 to 38% too small, and those of square-planar gold(III) up to 1.9 mm/s off, most of all where the measured one is near zero."}, "notes": ["Spin–orbit coupling is left out, which can move the gradients at and beside Au and Bi. In our tests it moved some heavy elements' by next to nothing, and Bi's in Bi₂Se₃ by over half.", "The line was fitted to shifts from −1.47 to +2.45 mm/s, so one outside that range may be further off."], "values": {"sites": {"Au1": {"isomer_shift_mm_per_s": null, "quadrupole_splitting_mm_per_s": 1.07, "Vzz_1e21_V_per_m2": 9.75, "asymmetry": 0.47, "Vzz_axis": "at 41° to its shortest bond (to Ge)"}, "Au2": {"isomer_shift_mm_per_s": null, "quadrupole_splitting_mm_per_s": 1.03, "Vzz_1e21_V_per_m2": 9.71, "asymmetry": 0.14, "Vzz_axis": "at 65° to its shortest bond (to Ge)"}}}, "structure": {"cell": {"a": 16.565, "b": 4.181, "c": 7.355, "beta": 89.19}, "sites": [["Au", "4i", 0.1556, 0, 0.8992], ["Au", "4i", 0.4875, 0, 0.2166], ["Ge", "2a", 0, 0, 0], ["Bi", "2c", 0, 0, 0.5], ["Bi", "4i", 0.3273, 0, 0.3771], ["Bi", "4i", 0.3349, 0, 0.8307]], "relaxed_in": "r²SCAN+rVV10", "starting_structure": "a calculated one from the Alexandria database"}, "ground_state": {"method": "r²SCAN+rVV10", "program": "dft", "energy_above_hull_meV_per_atom": 107, "magnetic_order": "none"}, "notes_on_the_results": {"notes": ["The parameters are for atoms at rest. Velocities are for the γ ray of 77.3 keV. The splitting has the sign of eQVzz, for the ground level's tabulated quadrupole moment Q of +547 mb (Stone, IAEA, INDC(NDS)-0833, 2021). A site's number counts its element's sites in the structure's order.", "At Au1 the isomer shift comes out as +3.39 mm/s.", "At Au2 the isomer shift comes out as +3.52 mm/s.", "By Löwdin's projections in the DFT code, Au1's d orbitals hold 9.62 electrons, and dxy + dx²−y² − (dxz + dyz)/2 − dz² is −0.04, with z along the axis of Vzz; Au2's d orbitals hold 9.62 electrons, and dxy + dx²−y² − (dxz + dyz)/2 − dz² is −0.06, with z along the axis of Vzz. These counts move charge from anions to cations, so they compare only between sites with like neighbours, and to about 0.03 electron. A positive imbalance makes Vzz more positive, but uneven p orbitals, which aren't counted, often outweigh it.", "The isomer shift is against a source in Pt, from the density at the nucleus by a straight line that is fitted to the measured shifts of 12 sites. It misses those by nearly a fifth of their range, so the shift isn't given as a value."]}, "run_times": {"this_property": ["r²SCAN+rVV10 single point with electric field gradients (10 atoms, 1,620 k-points): 2.1 min on 16 vCPUs (Intel Xeon).", "r²SCAN+rVV10 single point with electric field gradients on a coarser k-mesh as a check (10 atoms, 756 k-points): 3.0 min on 4 vCPUs (Intel Xeon).", "r²SCAN+rVV10 single point (10 atoms, 360 k-points): 34 s on 16 vCPUs (Intel Xeon).", "Together these used 55 vCPU-minutes."]}}